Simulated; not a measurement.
{"formula": "Sc2TiNbN4", "space_group": "P2/m", "property": "orbital make-up of the electronic states", "method": {"name": "r²SCAN, with Löwdin's projections of the states", "program": "our DFT code", "known_error": "In our tests on 61 crystals, our DFT code and VASP agreed within 0.05 eV on a centre and 1 point on a share nine times in ten, but another choice of orbitals often changes a share by 10 to 60% of itself, and typically moves a centre by 0.1 eV, or by 0.3 for an early metal's d and 0.7 for a metal's p."}, "notes": ["Our DFT code projects the states on free atoms' orbitals, made orthogonal by Löwdin's method, and our own script averages over energy, so counts and shares are approximate.", "A shell's centre is the mean energy of the middle 80% of its filled states, over all its element's atoms, and its marks are the means around their 10% and 90% points. Its count includes its share of the bonds, so a formally empty shell has one too.", "What a shell has below the lowest energy that is counted, as in the 2s bands of N, O and F, is left out, so its count can be short.", "Energies are from the Fermi level, and states are counted down to −12 eV. A shell may have gaps between its marks, so its centre is a mean and needn't be a level. Weight in a distant band can pull a mark far out, and the centre too.", "Densities of states are of both spins, and are converged to about 5%, except beside narrow peaks and in dips. Those at the Fermi level are averaged over about 0.1 eV, so beside a steep edge they take in its tail.", "The rest of the states lies in shells that aren't named, such as most elements' outer s, or in no orbital, as between the atoms. Most metals' empty p shells aren't projected on, so their neighbours' counts and shares take in part of that weight.", "The d shell of Sc is wide enough to take in part of the neighbours' states, so its weight in the filled states and at the Fermi level can be too high."], "structure": {"cell": {"a": 5.366, "b": 3.094, "c": 5.415, "beta": 109.19}, "sites": [["Sc", "1a", 0, 0, 0], ["Sc", "1e", 0.5, 0.5, 0], ["Ti", "1f", 0, 0.5, 0.5], ["Nb", "1g", 0.5, 0, 0.5], ["N", "2m", 0.243, 0, 0.7396], ["N", "2n", 0.2479, 0.5, 0.2559]], "relaxed_in": "r²SCAN", "starting_structure": "a calculated one from the Alexandria database"}, "values": {"filled_shells": {"Sc 3d": {"electrons_per_atom": 1.5, "centre_eV": -4.26, "lower_mark_eV": -6.4, "upper_mark_eV": -0.8}, "Ti 3d": {"electrons_per_atom": 2.4, "centre_eV": -3.79, "lower_mark_eV": -6.2, "upper_mark_eV": -0.3}, "Nb 4d": {"electrons_per_atom": 3.3, "centre_eV": -4.35, "lower_mark_eV": -6.8, "upper_mark_eV": -0.4}, "N 2p": {"electrons_per_atom": 4.2, "centre_eV": -4.99, "lower_mark_eV": -6.6, "upper_mark_eV": -3.3}}, "states_at_the_fermi_level_per_eV_per_atom": 0.36, "mean_states_per_eV_per_atom_in_ranges_from_the_fermi_level": {"−1.5 to 0 eV": 0.21, "−0.3 to 0 eV": 0.32, "0 to 0.3 eV": 0.37, "0 to 1.5 eV": 0.42}, "shares_at_the_fermi_level_percent": {"Ti 3d": 33, "Nb 4d": 32, "Sc 3d": 16, "N 2p": 16, "the rest": 2}, "states_at_the_fermi_level_per_eV_per_atom_of_its_element": {"Sc 3d": 0.23, "Ti 3d": 0.96, "Nb 4d": 0.93, "N 2p": 0.11}}, "ground_state": {"method": "r²SCAN", "program": "our DFT code", "energy_above_hull_meV_per_atom": 72, "magnetic_order": "none"}, "notes_on_the_results": {"notes": ["Within 1.5 eV of the Fermi level the density of states, per eV and atom and averaged over about 0.1 eV, is highest (0.59) at the upper end of that range. Within 1.5 eV of the Fermi level it is lowest (0.099) at the lower end of that range."]}, "run_times": {"this_property": ["Our DFT code, r²SCAN single point with density of states (8 atoms, 539 k-points, 3,549-point k-mesh for the density of states): 31 s on 16 vCPUs (Intel Xeon)."]}}